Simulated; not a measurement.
{"formula": "RbBe2P3O10", "space_group": "C2/c", "property": "point defect", "of": {"defect": "Rb vacancy"}, "method": {"name": "r²SCAN supercell at one k-point, searched from several starting structures in PBEsol, corrected for its size, and set against HSE06's band edges", "program": "VASP 6.6.1, with our DFT code for the band edges and the permittivity, and pydefect 0.10.1 for the correction"}, "notes": ["Charges from +1 to −1 were calculated, in a supercell of 128 atoms whose images lie 12.2 Å apart. There, at one mean-value k-point, away from Γ, VASP relaxed six defect structures with PBEsol, and then, with r²SCAN, the best at each charge that the defect held. A relaxation stops, often at its first step in the second functional, once it is predicted to gain under 4 meV more in the first or 8 meV in the second, and that gain is counted. One that runs out of steps may have up to 50 meV left. The size correction (after Kumagai and Oba) uses a static permittivity of 4.7 to 6.1 by axis.", "The remaining notes are on the crystal's structure and ground state.", "The gap in r²SCAN is typically 20 to 30% too narrow, by our tests."], "caution": "Some of these results are doubtful; see the notes after them.", "structure": {"cell": {"a": 12.213, "b": 8.715, "c": 8.956, "beta": 117.4}, "sites": [["Rb", "4e", 0, 0.2001, 0.25], ["Be", "8f", 0.2438, 0.0438, 0.0623], ["P", "4e", 0, 0.6188, 0.25], ["P", "8f", 0.1828, 0.1849, 0.7467], ["O", "8f", 0.0486, 0.2709, 0.6523], ["O", "8f", 0.106, 0.4727, 0.8763], ["O", "8f", 0.1707, 0.0675, 0.8625], ["O", "8f", 0.1955, 0.115, 0.6018], ["O", "8f", 0.2246, 0.1893, 0.1629]], "relaxed_in": "r²SCAN", "starting_structure": "a measured one from the Crystallography Open Database"}, "values": {"stable_charges": null, "transition_levels": null, "formation_energy_with_fermi_level_at_valence_band_top_eV": null, "formation_energy_with_fermi_level_in_mid_gap_eV": null}, "ground_state": {"method": "r²SCAN", "program": "our DFT code", "energy_above_hull_meV_per_atom": 0, "magnetic_order": "none"}, "notes_on_the_results": {"notes": ["The band edges are HSE06's, by our DFT code, 7.6 eV apart. Aligned by the mean electrostatic potential, HSE06's valence-band top lies 0.87 eV below r²SCAN's, and its conduction-band bottom 0.31 eV above r²SCAN's, whose gap is 6.42 eV with the supercell's settings. Unless it is said below, a deep level stays put while those edges move, so its depth changes by that edge's shift.", "The defect's levels aren't settled, since at a charge of +1 and 0 a run didn't finish or didn't settle.", "The study goes on without counting those runs of the defect, so none of the numbers below is settled. That leaves no calculated state at a charge of +1, though one there may be stable. It may lie far lower, so any formation energy below may be far too high, and any charge beyond those that were calculated is a guess. As the Fermi level rises through the gap, the defect's charge goes from 0 to −1. (0/−1) lies 1.90 eV above the valence-band top and 5.70 eV below the conduction-band bottom: its hole traps itself on a single O (one with 1 Be and 1 P neighbours). That comes from the closed shell's own orbital, counted from the band edge, which avoids the self-interaction that spreads such a carrier. This level moves with that edge, so HSE06's shift is no part of its depth.", "At a charge of −1, its 10 nearest O (at first 2.98 to 3.43 Å away) move about 0.05 Å outwards. At a charge of 0 the defect has the trapped hole. 70% of its orbital is on one O, with 21% on another O nearby. The first O's bond to P, of 1.50 Å, lengthens by 0.07 Å, and its bond to Be, of 1.61 Å, lengthens by 0.24 Å.", "Formation energy, not settled: −0.37 eV with the Fermi level in mid-gap (1.53 eV at the valence-band top and −4.17 eV at the conduction-band bottom), under the conditions of growth that favour the defect most, with a chemical potential, counted from the element at 0 K, of −4.44 eV for Rb, in equilibrium with O₂ gas at 1000 K and 1 bar, solid BeP₂O₆ from the Materials Project and solid Be₃(PO₄)₂ (structure by analogy). Under the conditions that favour it least, it costs 2.05 eV more. Where the energy is below zero, the defect would form until it had moved the Fermi level.", "At a charge of 0 the defect can capture an electron from the conduction-band bottom, which frees 5.70 eV. Its luminescence isn't settled, since its levels aren't, so these numbers are only for information. The atoms then move, by 3.0 amu^½ Å in mass-weighted distance, and give 1.63 eV to phonons, so the emission peaks at 4.07 eV. Of that relaxation, 0.38 eV is the correction for the cell's size, mostly for the ions' polarisation beyond it. The motion and its forces are only those within the cell. By the forces that set off that motion, the phonons' mean energy is 94 meV, and so the Huang–Rhys factor is 17. That makes the band 0.92 eV wide at half its height in the cold, and 0.94 eV at 300 K. The two states' parabolas cross 2.5 eV up, which is the classical barrier to capture without light. Any error in HSE06's gap passes into these energies.", "At a charge of +1 and 0 at least one starting structure didn't settle, or rearranged the whole cell, and is left out."], "on_the_method": {"known_error": "This sort of defect wasn't checked systematically, but donors' levels deeper than 0.1 eV were 0.4 eV from measured ones on average, and anion vacancies' 0.6 eV; formation energies were 0.5 eV off for Schottky and Frenkel pairs, nearly all in halides, and a like calculation of neutral oxygen vacancies was 0.8 eV off."}}, "run_times": {"this_property": ["Our DFT code, r²SCAN single point (32 atoms, 3×3×3 k-mesh): 12 s on 4 vCPUs (AMD EPYC).", "Our DFT code, HSE06 single point with band energies (32 atoms, 16 k-points, bands at 1 k-point): 68 s on 16 vCPUs (AMD EPYC).", "Our DFT code, r²SCAN single point with band energies (32 atoms, 48 k-points, bands at 4 k-points): 10 s on 16 vCPUs (AMD EPYC).", "Our DFT code, r²SCAN DFPT Γ-point phonons, permittivity and Born charges with their ground state (32 atoms, 3×3×3 k-mesh, further k-points of its own for the field's response): 52 s on 16 vCPUs (AMD EPYC).", "pydefect, finite-size charge corrections, 13 runs: 2 to 4 s each on 4 vCPUs (AMD EPYC), summing to 34 s.", "Its runs, timed or not, include those on the perfect crystal, and any on an element, but not those behind its hull of competing phases."]}}